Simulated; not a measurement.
{"material": "amorphous Sc₀.₆Ti₀.₄O₁.₂₄N₀.₃₁ on GaN", "family": "amorphous insulators on GaN and silicon carbide", "design": {"channel": "GaN", "host": "Sc", "guest": "Ti", "share": 0.4, "nitrogen": 0.2}, "what": "one periodic stack of amorphous Sc₀.₆Ti₀.₄O₁.₂₄N₀.₃₁ and GaN(0001), with two interfaces", "formula": "Ga120Sc27Ti18H18N135O63", "method": "Quenched from the melt with the learned potential PET-MAD, and partly relaxed in r²SCAN with the channel's inner planes held. The barriers use this stack's line-up, HSE06 edges for the channel, and dielectric-dependent PBE0 edges for the vibrating glass. The channel is two mirrored halves, whose backs are capped with hydrogen and face each other across a gap.", "check_against_measurements": {"summary": "Barriers for holes were compared with 18 photoemission values from three groups, mostly of simple oxides on GaN. A change of insulator within one group's values was 0.63 eV off, against 1.03 eV for predicting no change, but among the metal oxides alone it was hardly better than predicting no change. Barriers for electrons failed the same check (1.6 eV off, no better than no change), and oxynitrides, the interface's own dipole and the other properties are unchecked.", "properties": {"barrier for holes": {"bar": "missed, with an error in a change of 0.63 eV, where 0.5 was allowed and predicting no change gives 1.03", "least_change_taken_as_resolved": "0.65 eV"}}, "failed": {"barrier for electrons": "an error in a change of 1.63 eV, against a bar of 0.50 and 1.60 for predicting no change"}}, "known_limit": "Against 12 measured cases on GaN and SiC, ten of this method's conduction edges were within about 0.8 eV, as often high as low. MgO's was about 3 eV too low, and that of an oxide of Al and Ti 1.5 eV too high. So a change in the barrier for electrons between insulators was no better than predicting none.", "caveats": ["By our own rule, a cell is partly crystallised if its cations' strongest Bragg peak is over half a perfect crystal's. Glassy ones have 0.15 to 0.4 of it, and some lie between.", "The hybrid's gaps of these glasses can miss those of real films by about 2 eV either way. Silica's is 9.9 eV against a measured 8.9 (Afanas'ev and Stesmans, 2000), and MgO's barriers on GaN are 2.3 eV for holes and 0.1 for electrons, against a measured 1.2 and 2.8 (Supardan and colleagues, 2019)."], "quench_ps": 13.8, "partly_crystallised": false, "strongest_bragg_peak_of_the_cations": 0.352, "barriers_ev": {"electrons": 0.596, "holes": 0.267}, "r2scan_gap_at_one_k_point_ev": 2.123, "largest_force_left_ev_angstrom": 0.096, "structure_from_learned_potential": {"lattice_angstrom": [[9.567, 5.524, 0.0], [-9.567, 5.524, 0.0], [0.0, 0.0, 46.567]], "sites_fractional": [["Ga", 0.9969, 0.5033, 0.6023], ["Ga", 0.1683, 0.8404, 0.6047], ["Ga", 0.003, 0.0059, 0.6031], ["Ga", 0.1698, 0.3402, 0.6034], ["Ga", 0.3308, 0.6698, 0.6015], ["Ga", 0.3333, 0.1703, 0.6021], ["Ga", 0.5026, 0.5048, 0.6019], ["Ga", 0.6702, 0.8394, 0.6027], ["Ga", 0.5005, 0.0066, 0.6041], ["Ga", 0.6639, 0.3349, 0.6017], ["Ga", 0.8357, 0.6754, 0.6021], ["Ga", 0.8331, 0.1705, 0.6025], ["N", 0.1639, 0.6716, 0.5891], ["N", 0.334, 0.0027, 0.5893], ["N", 0.1678, 0.1715, 0.5887], ["N", 0.3357, 0.5059, 0.5887], ["N", 0.5011, 0.839, 0.5897], ["N", 0.4989, 0.3347, 0.5885], ["N", 0.6698, 0.6742, 0.5886], ["N", 0.8362, 0.0057, 0.589], ["N", 0.6666, 0.1692, 0.5886], ["N", 0.8301, 0.5041, 0.5891], ["N", 0.0038, 0.8395, 0.5888], ["N", 0.9999, 0.3375, 0.5897], ["Ga", 0.1661, 0.6678, 0.547], ["Ga", 0.3333, 0.9999, 0.5472], ["Ga", 0.1667, 0.1671, 0.5469], ["Ga", 0.3335, 0.5005, 0.5468], ["Ga", 0.5005, 0.8345, 0.5472], ["Ga", 0.4997, 0.3331, 0.5466], ["Ga", 0.6674, 0.6679, 0.5467], ["Ga", 0.834, 0.0006, 0.5469], ["Ga", 0.6664, 0.1665, 0.5468], ["Ga", 0.8329, 0.5006, 0.5468], ["Ga", 0.0011, 0.8344, 0.547], ["Ga", 0.0002, 0.3337, 0.5472], ["N", 0.0, 0.5, 0.533], ["N", 0.1667, 0.8333, 0.533], ["N", 0.0, 0.0, 0.533], ["N", 0.1667, 0.3333, 0.533], ["N", 0.3333, 0.6667, 0.533], ["N", 0.3333, 0.1667, 0.533], ["N", 0.5, 0.5, 0.533], ["N", 0.6667, 0.8333, 0.533], ["N", 0.5, 0.0, 0.533], ["N", 0.6667, 0.3333, 0.533], ["N", 0.8333, 0.6667, 0.533], ["N", 0.8333, 0.1667, 0.533], ["Ga", 0.0, 0.5, 0.491], ["Ga", 0.1667, 0.8333, 0.491], ["Ga", 0.0, 0.0, 0.491], ["Ga", 0.1667, 0.3333, 0.491], ["Ga", 0.3333, 0.6667, 0.491], ["Ga", 0.3333, 0.1667, 0.491], ["Ga", 0.5, 0.5, 0.491], ["Ga", 0.6667, 0.8333, 0.491], ["Ga", 0.5, 0.0, 0.491], ["Ga", 0.6667, 0.3333, 0.491], ["Ga", 0.8333, 0.6667, 0.491], ["Ga", 0.8333, 0.1667, 0.491], ["N", 0.1667, 0.6667, 0.4772], ["N", 0.3333, 1.0, 0.4772], ["N", 0.1667, 0.1667, 0.4772], ["N", 0.3333, 0.5, 0.4772], ["N", 0.5, 0.8333, 0.4772], ["N", 0.5, 0.3333, 0.4772], ["N", 0.6667, 0.6667, 0.4772], ["N", 0.8333, 1.0, 0.4772], ["N", 0.6667, 0.1667, 0.4772], ["N", 0.8333, 0.5, 0.4772], ["N", 0.0, 0.8333, 0.4772], ["N", 1.0, 0.3333, 0.4772], ["Ga", 0.1667, 0.6667, 0.4352], ["Ga", 0.3333, 1.0, 0.4352], ["Ga", 0.1667, 0.1667, 0.4352], ["Ga", 0.3333, 0.5, 0.4352], ["Ga", 0.5, 0.8333, 0.4352], ["Ga", 0.5, 0.3333, 0.4352], ["Ga", 0.6667, 0.6667, 0.4352], ["Ga", 0.8333, 1.0, 0.4352], ["Ga", 0.6667, 0.1667, 0.4352], ["Ga", 0.8333, 0.5, 0.4352], ["Ga", 0.0, 0.8333, 0.4352], ["Ga", 1.0, 0.3333, 0.4352], ["N", 0.0, 0.5, 0.4215], ["N", 0.1667, 0.8333, 0.4215], ["N", 0.0, 0.0, 0.4215], ["N", 0.1667, 0.3333, 0.4215], ["N", 0.3333, 0.6667, 0.4215], ["N", 0.3333, 0.1667, 0.4215], ["N", 0.5, 0.5, 0.4215], ["N", 0.6667, 0.8333, 0.4215], ["N", 0.5, 0.0, 0.4215], ["N", 0.6667, 0.3333, 0.4215], ["N", 0.8333, 0.6667, 0.4215], ["N", 0.8333, 0.1667, 0.4215], ["Ga", 0.0, 0.5, 0.3794], ["Ga", 0.1667, 0.8333, 0.3794], ["Ga", 0.0, 0.0, 0.3794], ["Ga", 0.1667, 0.3333, 0.3794], ["Ga", 0.3333, 0.6667, 0.3794], ["Ga", 0.3333, 0.1667, 0.3794], ["Ga", 0.5, 0.5, 0.3794], ["Ga", 0.6667, 0.8333, 0.3794], ["Ga", 0.5, 0.0, 0.3794], ["Ga", 0.6667, 0.3333, 0.3794], ["Ga", 0.8333, 0.6667, 0.3794], ["Ga", 0.8333, 0.1667, 0.3794], ["N", 0.1667, 0.6667, 0.3657], ["N", 0.3333, 1.0, 0.3657], ["N", 0.1667, 0.1667, 0.3657], ["N", 0.3333, 0.5, 0.3657], ["N", 0.5, 0.8333, 0.3657], ["N", 0.5, 0.3333, 0.3657], ["N", 0.6667, 0.6667, 0.3657], ["N", 0.8333, 1.0, 0.3657], ["N", 0.6667, 0.1667, 0.3657], ["N", 0.8333, 0.5, 0.3657], ["N", 0.0, 0.8333, 0.3657], ["N", 1.0, 0.3333, 0.3657], ["H", 0.3333, 1.0, 0.3438], ["H", 0.1667, 0.1667, 0.3438], ["H", 0.3333, 0.5, 0.3438], ["H", 0.5, 0.8333, 0.3438], ["H", 0.6667, 0.6667, 0.3438], ["H", 0.6667, 0.1667, 0.3438], ["H", 0.8333, 0.5, 0.3438], ["H", 0.0, 0.8333, 0.3438], ["H", 1.0, 0.3333, 0.3438], ["Ga", 0.9976, 0.4952, 0.0003], ["Ga", 0.1629, 0.8293, 0.0005], ["Ga", 0.9979, 0.9952, 0.0006], ["Ga", 0.1634, 0.3305, 0.9999], ["Ga", 0.3332, 0.6627, 0.9996], ["Ga", 0.3318, 0.1649, 0.0001], ["Ga", 0.4961, 0.4964, 0.0009], ["Ga", 0.6619, 0.8303, 0.0002], ["Ga", 0.5003, 0.9977, 0.9997], ["Ga", 0.6632, 0.3296, 0.9991], ["Ga", 0.8345, 0.6659, 0.0009], ["Ga", 0.8325, 0.1667, 0.0], ["N", 0.1653, 0.663, 0.0131], ["N", 0.3319, 0.9972, 0.0132], ["N", 0.1646, 0.1643, 0.0137], ["N", 0.3304, 0.4967, 0.0141], ["N", 0.4954, 0.8301, 0.0141], ["N", 0.4981, 0.331, 0.0138], ["N", 0.6639, 0.6633, 0.014], ["N", 0.8317, 0.9987, 0.0133], ["N", 0.6659, 0.1647, 0.0136], ["N", 0.831, 0.4956, 0.0131], ["N", 0.0009, 0.8326, 0.0151], ["N", 0.9979, 0.3302, 0.0142], ["Ga", 0.1669, 0.6663, 0.0555], ["Ga", 0.3334, 0.9997, 0.0554], ["Ga", 0.1666, 0.1665, 0.0556], ["Ga", 0.3331, 0.4998, 0.0558], ["Ga", 0.4993, 0.8329, 0.0557], ["Ga", 0.5001, 0.3331, 0.0557], ["Ga", 0.6664, 0.6663, 0.0558], ["Ga", 0.8332, 1.0, 0.0556], ["Ga", 0.6667, 0.1665, 0.0556], ["Ga", 0.8329, 0.4992, 0.0554], ["Ga", 0.0004, 0.8336, 0.0563], ["Ga", 0.9998, 0.3328, 0.0559], ["N", 0.0, 0.5, 0.0695], ["N", 0.1667, 0.8333, 0.0695], ["N", 0.0, 0.0, 0.0695], ["N", 0.1667, 0.3333, 0.0695], ["N", 0.3333, 0.6667, 0.0695], ["N", 0.3333, 0.1667, 0.0695], ["N", 0.5, 0.5, 0.0695], ["N", 0.6667, 0.8333, 0.0695], ["N", 0.5, 0.0, 0.0695], ["N", 0.6667, 0.3333, 0.0695], ["N", 0.8333, 0.6667, 0.0695], ["N", 0.8333, 0.1667, 0.0695], ["Ga", 0.0, 0.5, 0.1115], ["Ga", 0.1667, 0.8333, 0.1115], ["Ga", 0.0, 0.0, 0.1115], ["Ga", 0.1667, 0.3333, 0.1115], ["Ga", 0.3333, 0.6667, 0.1115], ["Ga", 0.3333, 0.1667, 0.1115], ["Ga", 0.5, 0.5, 0.1115], ["Ga", 0.6667, 0.8333, 0.1115], ["Ga", 0.5, 0.0, 0.1115], ["Ga", 0.6667, 0.3333, 0.1115], ["Ga", 0.8333, 0.6667, 0.1115], ["Ga", 0.8333, 0.1667, 0.1115], ["N", 0.1667, 0.6667, 0.1253], ["N", 0.3333, 1.0, 0.1253], ["N", 0.1667, 0.1667, 0.1253], ["N", 0.3333, 0.5, 0.1253], ["N", 0.5, 0.8333, 0.1253], ["N", 0.5, 0.3333, 0.1253], ["N", 0.6667, 0.6667, 0.1253], ["N", 0.8333, 1.0, 0.1253], ["N", 0.6667, 0.1667, 0.1253], ["N", 0.8333, 0.5, 0.1253], ["N", 0.0, 0.8333, 0.1253], ["N", 1.0, 0.3333, 0.1253], ["Ga", 0.1667, 0.6667, 0.1673], ["Ga", 0.3333, 1.0, 0.1673], ["Ga", 0.1667, 0.1667, 0.1673], ["Ga", 0.3333, 0.5, 0.1673], ["Ga", 0.5, 0.8333, 0.1673], ["Ga", 0.5, 0.3333, 0.1673], ["Ga", 0.6667, 0.6667, 0.1673], ["Ga", 0.8333, 1.0, 0.1673], ["Ga", 0.6667, 0.1667, 0.1673], ["Ga", 0.8333, 0.5, 0.1673], ["Ga", 0.0, 0.8333, 0.1673], ["Ga", 1.0, 0.3333, 0.1673], ["N", 0.0, 0.5, 0.1811], ["N", 0.1667, 0.8333, 0.1811], ["N", 0.0, 0.0, 0.1811], ["N", 0.1667, 0.3333, 0.1811], ["N", 0.3333, 0.6667, 0.1811], ["N", 0.3333, 0.1667, 0.1811], ["N", 0.5, 0.5, 0.1811], ["N", 0.6667, 0.8333, 0.1811], ["N", 0.5, 0.0, 0.1811], ["N", 0.6667, 0.3333, 0.1811], ["N", 0.8333, 0.6667, 0.1811], ["N", 0.8333, 0.1667, 0.1811], ["Ga", 0.0, 0.5, 0.2231], ["Ga", 0.1667, 0.8333, 0.2231], ["Ga", 0.0, 0.0, 0.2231], ["Ga", 0.1667, 0.3333, 0.2231], ["Ga", 0.3333, 0.6667, 0.2231], ["Ga", 0.3333, 0.1667, 0.2231], ["Ga", 0.5, 0.5, 0.2231], ["Ga", 0.6667, 0.8333, 0.2231], ["Ga", 0.5, 0.0, 0.2231], ["Ga", 0.6667, 0.3333, 0.2231], ["Ga", 0.8333, 0.6667, 0.2231], ["Ga", 0.8333, 0.1667, 0.2231], ["N", 0.1667, 0.6667, 0.2368], ["N", 0.3333, 1.0, 0.2368], ["N", 0.1667, 0.1667, 0.2368], ["N", 0.3333, 0.5, 0.2368], ["N", 0.5, 0.8333, 0.2368], ["N", 0.5, 0.3333, 0.2368], ["N", 0.6667, 0.6667, 0.2368], ["N", 0.8333, 1.0, 0.2368], ["N", 0.6667, 0.1667, 0.2368], ["N", 0.8333, 0.5, 0.2368], ["N", 0.0, 0.8333, 0.2368], ["N", 1.0, 0.3333, 0.2368], ["H", 0.3333, 1.0, 0.2587], ["H", 0.1667, 0.1667, 0.2587], ["H", 0.3333, 0.5, 0.2587], ["H", 0.5, 0.8333, 0.2587], ["H", 0.6667, 0.6667, 0.2587], ["H", 0.6667, 0.1667, 0.2587], ["H", 0.8333, 0.5, 0.2587], ["H", 0.0, 0.8333, 0.2587], ["H", 1.0, 0.3333, 0.2587], ["N", 0.173, 0.8576, 0.6477], ["Ti", 0.5132, 0.0004, 0.7183], ["N", 0.1599, 0.9889, 0.9125], ["O", 0.3285, 0.3381, 0.9163], ["O", 0.9987, 0.2391, 0.8554], ["O", 0.1251, 0.7231, 0.7517], ["N", 0.0108, 0.4179, 0.7469], ["O", 0.9955, 0.1592, 0.6936], ["O", 0.6869, 0.0486, 0.6959], ["O", 0.3199, 0.6894, 0.6412], ["O", 0.9254, 0.0309, 0.8087], ["O", 0.455, 0.998, 0.755], ["O", 0.803, 0.3346, 0.6915], ["Sc", 0.3292, 0.9906, 0.9374], ["Ti", 0.6352, 0.4776, 0.7721], ["Ti", 0.8404, 0.5198, 0.8947], ["O", 0.5213, 0.332, 0.7483], ["Ti", 0.4872, 0.6288, 0.7607], ["Sc", 0.8172, 0.6909, 0.7206], ["O", 0.7402, 0.2241, 0.7502], ["O", 0.4855, 0.4909, 0.96], ["Ti", 0.3051, 0.4672, 0.9377], ["O", 0.5298, 0.6848, 0.9121], ["O", 0.0215, 0.6552, 0.8115], ["Sc", 0.8359, 0.0041, 0.6673], ["Sc", 0.6693, 0.6616, 0.9423], ["Sc", 0.5026, 0.5073, 0.6781], ["O", 0.5031, 0.9992, 0.9598], ["O", 0.8631, 0.6944, 0.6426], ["N", 0.8551, 0.6984, 0.9617], ["O", 0.5602, 0.6771, 0.8429], ["Sc", 0.7377, 0.8402, 0.8199], ["Sc", 0.1533, 0.3269, 0.7577], ["Ti", 0.8514, 0.389, 0.7706], ["O", 0.9878, 0.1557, 0.9142], ["Sc", 0.1717, 0.1978, 0.6653], ["O", 0.1508, 0.5774, 0.7004], ["N", 0.1985, 0.039, 0.6952], ["Ti", 0.485, 0.8706, 0.777], ["O", 0.5357, 0.506, 0.6395], ["Sc", 0.8239, 0.9956, 0.9388], ["O", 0.9335, 0.5206, 0.8602], ["Sc", 0.1489, 0.6631, 0.6628], ["O", 0.8308, 0.8245, 0.9153], ["Sc", 0.3898, 0.5504, 0.8214], ["O", 0.2305, 0.8514, 0.8589], ["O", 0.6587, 0.9899, 0.9163], ["Ti", 0.1131, 0.1062, 0.8124], ["Sc", 0.8241, 0.1088, 0.7834], ["O", 0.0133, 0.4828, 0.9603], ["Ti", 0.0253, 0.5851, 0.728], ["O", 0.3286, 0.5067, 0.742], ["Sc", 0.0282, 0.7963, 0.78], ["Ti", 0.0607, 0.3505, 0.8258], ["O", 0.1837, 0.3427, 0.642], ["Sc", 0.0238, 0.0257, 0.7245], ["O", 0.8009, 0.8983, 0.8607], ["O", 0.9884, 0.6607, 0.9132], ["O", 0.8783, 0.8672, 0.6934], ["O", 0.9477, 0.8482, 0.7472], ["Sc", 0.6634, 0.3431, 0.7192], ["O", 0.3236, 0.1557, 0.6428], ["O", 0.6748, 0.5035, 0.9144], ["O", 0.3333, 0.6494, 0.9588], ["Ti", 0.6699, 0.1738, 0.6624], ["Sc", 0.495, 0.8268, 0.6602], ["O", 0.1435, 0.0876, 0.8515], ["Sc", 0.5024, 0.3318, 0.9332], ["O", 0.8076, 0.1552, 0.6434], ["O", 0.8294, 0.7242, 0.8068], ["O", 0.9875, 0.5195, 0.6421], ["O", 0.9682, 0.6653, 0.6934], ["O", 0.343, 0.8244, 0.9189], ["Sc", 0.256, 0.0195, 0.8749], ["N", 0.5111, 0.7964, 0.7434], ["O", 0.3974, 0.6817, 0.7923], ["Ti", 0.3292, 0.0238, 0.6656], ["O", 0.7628, 0.5964, 0.8639], ["Sc", 0.888, 0.2376, 0.7173], ["N", 0.5015, 0.0238, 0.6463], ["O", 0.2018, 0.5285, 0.8378], ["N", 0.7314, 0.4337, 0.8008], ["O", 0.6794, 0.3265, 0.6422], ["Ti", 0.9793, 0.8161, 0.9359], ["Sc", 0.1277, 0.6605, 0.8464], ["Ti", 0.5147, 0.8266, 0.9325], ["O", 0.9985, 0.9944, 0.9601], ["O", 0.6767, 0.5077, 0.6946], ["N", 0.4911, 0.1465, 0.7012], ["O", 0.6731, 0.859, 0.6429], ["Sc", 0.8195, 0.5086, 0.6636], ["O", 0.4836, 0.1556, 0.9123], ["Sc", 0.6753, 0.7092, 0.8786], ["O", 0.1579, 0.4846, 0.9159], ["Ti", 0.8355, 0.578, 0.8264], ["O", 0.9045, 0.3027, 0.8023], ["N", 0.1755, 0.3054, 0.803], ["Ti", 0.9931, 0.346, 0.9342], ["Ti", 0.9995, 0.8522, 0.6633], ["O", 0.8427, 0.3511, 0.9132], ["O", 0.637, 0.305, 0.96], ["O", 0.5018, 0.511, 0.7916], ["Sc", 0.6585, 0.1689, 0.9332], ["O", 0.9492, 0.1396, 0.7492], ["N", 0.6498, 0.9406, 0.7963], ["Sc", 0.3458, 0.6685, 0.7148], ["O", 0.6501, 0.6332, 0.7479], ["O", 0.1572, 0.8209, 0.9599], ["Sc", 0.9718, 0.0705, 0.8741], ["O", 0.3462, 0.3235, 0.6938], ["Ti", 0.3383, 0.1894, 0.7172], ["Sc", 0.1615, 0.1547, 0.9352], ["O", 0.4772, 0.6695, 0.6871], ["N", 0.8251, 0.5187, 0.7462], ["O", 0.2075, 0.1843, 0.7438], ["N", 0.6486, 0.8296, 0.9602], ["N", 0.0011, 0.0018, 0.6444], ["O", 0.8387, 0.1795, 0.9588], ["N", 0.1617, 0.3339, 0.959], ["Sc", 0.1708, 0.664, 0.9354], ["O", 0.1535, 0.9885, 0.7953], ["O", 0.3268, 0.16, 0.96], ["O", 0.3801, 0.8566, 0.6952]]}, "structure_after_r2scan": {"lattice_angstrom": [[9.567, 5.524, 0.0], [-9.567, 5.524, 0.0], [0.0, 0.0, 46.567]], "sites_fractional": [["Ga", 0.9986, 0.5, 0.6023], ["Ga", 0.1687, 0.8356, 0.6043], ["Ga", 0.0031, 0.0012, 0.603], ["Ga", 0.1701, 0.336, 0.6031], ["Ga", 0.332, 0.6667, 0.6014], ["Ga", 0.3334, 0.1662, 0.6017], ["Ga", 0.5035, 0.5007, 0.6023], ["Ga", 0.6701, 0.8353, 0.6025], ["Ga", 0.5008, 0.0021, 0.604], ["Ga", 0.6649, 0.331, 0.6021], ["Ga", 0.836, 0.6706, 0.6027], ["Ga", 0.8333, 0.1662, 0.6028], ["N", 0.165, 0.6678, 0.5888], ["N", 0.3344, 0.9992, 0.5889], ["N", 0.168, 0.1676, 0.5885], ["N", 0.3369, 0.5026, 0.5888], ["N", 0.5019, 0.8355, 0.5894], ["N", 0.5, 0.3312, 0.5885], ["N", 0.6706, 0.6702, 0.5888], ["N", 0.8365, 0.0021, 0.589], ["N", 0.6673, 0.1659, 0.5887], ["N", 0.831, 0.5004, 0.5892], ["N", 0.0034, 0.8348, 0.5888], ["N", 0.0, 0.3336, 0.5896], ["Ga", 0.1663, 0.6674, 0.547], ["Ga", 0.3334, 0.9994, 0.5471], ["Ga", 0.1666, 0.1666, 0.5469], ["Ga", 0.3338, 0.5002, 0.547], ["Ga", 0.5006, 0.8342, 0.5472], ["Ga", 0.4999, 0.3328, 0.5467], ["Ga", 0.6676, 0.6674, 0.547], ["Ga", 0.8341, 0.0004, 0.547], ["Ga", 0.6665, 0.1661, 0.5469], ["Ga", 0.8329, 0.5003, 0.5471], ["Ga", 0.0009, 0.8337, 0.5471], ["Ga", 0.0, 0.3332, 0.5473], ["N", 0.0, 0.5, 0.533], ["N", 0.1667, 0.8333, 0.533], ["N", 0.0, 0.0, 0.533], ["N", 0.1667, 0.3333, 0.533], ["N", 0.3333, 0.6667, 0.533], ["N", 0.3333, 0.1667, 0.533], ["N", 0.5, 0.5, 0.533], ["N", 0.6667, 0.8333, 0.533], ["N", 0.5, 0.0, 0.533], ["N", 0.6667, 0.3333, 0.533], ["N", 0.8333, 0.6667, 0.533], ["N", 0.8333, 0.1667, 0.533], ["Ga", 0.0, 0.5, 0.491], ["Ga", 0.1667, 0.8333, 0.491], ["Ga", 0.0, 0.0, 0.491], ["Ga", 0.1667, 0.3333, 0.491], ["Ga", 0.3333, 0.6667, 0.491], ["Ga", 0.3333, 0.1667, 0.491], ["Ga", 0.5, 0.5, 0.491], ["Ga", 0.6667, 0.8333, 0.491], ["Ga", 0.5, 0.0, 0.491], ["Ga", 0.6667, 0.3333, 0.491], ["Ga", 0.8333, 0.6667, 0.491], ["Ga", 0.8333, 0.1667, 0.491], ["N", 0.1667, 0.6667, 0.4772], ["N", 0.3333, 1.0, 0.4772], ["N", 0.1667, 0.1667, 0.4772], ["N", 0.3333, 0.5, 0.4772], ["N", 0.5, 0.8333, 0.4772], ["N", 0.5, 0.3333, 0.4772], ["N", 0.6667, 0.6667, 0.4772], ["N", 0.8333, 1.0, 0.4772], ["N", 0.6667, 0.1667, 0.4772], ["N", 0.8333, 0.5, 0.4772], ["N", 0.0, 0.8333, 0.4772], ["N", 1.0, 0.3333, 0.4772], ["Ga", 0.1667, 0.6667, 0.4352], ["Ga", 0.3333, 1.0, 0.4352], ["Ga", 0.1667, 0.1667, 0.4352], ["Ga", 0.3333, 0.5, 0.4352], ["Ga", 0.5, 0.8333, 0.4352], ["Ga", 0.5, 0.3333, 0.4352], ["Ga", 0.6667, 0.6667, 0.4352], ["Ga", 0.8333, 1.0, 0.4352], ["Ga", 0.6667, 0.1667, 0.4352], ["Ga", 0.8333, 0.5, 0.4352], ["Ga", 0.0, 0.8333, 0.4352], ["Ga", 1.0, 0.3333, 0.4352], ["N", 0.0, 0.5, 0.4215], ["N", 0.1667, 0.8333, 0.4215], ["N", 0.0, 0.0, 0.4215], ["N", 0.1667, 0.3333, 0.4215], ["N", 0.3333, 0.6667, 0.4215], ["N", 0.3333, 0.1667, 0.4215], ["N", 0.5, 0.5, 0.4215], ["N", 0.6667, 0.8333, 0.4215], ["N", 0.5, 0.0, 0.4215], ["N", 0.6667, 0.3333, 0.4215], ["N", 0.8333, 0.6667, 0.4215], ["N", 0.8333, 0.1667, 0.4215], ["Ga", 0.0, 0.5, 0.3794], ["Ga", 0.1667, 0.8333, 0.3794], ["Ga", 0.0, 0.0, 0.3794], ["Ga", 0.1667, 0.3333, 0.3794], ["Ga", 0.3333, 0.6667, 0.3794], ["Ga", 0.3333, 0.1667, 0.3794], ["Ga", 0.5, 0.5, 0.3794], ["Ga", 0.6667, 0.8333, 0.3794], ["Ga", 0.5, 0.0, 0.3794], ["Ga", 0.6667, 0.3333, 0.3794], ["Ga", 0.8333, 0.6667, 0.3794], ["Ga", 0.8333, 0.1667, 0.3794], ["N", 0.1667, 0.6667, 0.3657], ["N", 0.3333, 1.0, 0.3657], ["N", 0.1667, 0.1667, 0.3657], ["N", 0.3333, 0.5, 0.3657], ["N", 0.5, 0.8333, 0.3657], ["N", 0.5, 0.3333, 0.3657], ["N", 0.6667, 0.6667, 0.3657], ["N", 0.8333, 1.0, 0.3657], ["N", 0.6667, 0.1667, 0.3657], ["N", 0.8333, 0.5, 0.3657], ["N", 0.0, 0.8333, 0.3657], ["N", 1.0, 0.3333, 0.3657], ["H", 0.3333, 1.0, 0.3438], ["H", 0.1667, 0.1667, 0.3438], ["H", 0.3333, 0.5, 0.3438], ["H", 0.5, 0.8333, 0.3438], ["H", 0.6667, 0.6667, 0.3438], ["H", 0.6667, 0.1667, 0.3438], ["H", 0.8333, 0.5, 0.3438], ["H", 0.0, 0.8333, 0.3438], ["H", 1.0, 0.3333, 0.3438], ["Ga", 0.9984, 0.4971, 0.9999], ["Ga", 0.1631, 0.8308, 0.0005], ["Ga", 0.9989, 0.9971, 0.0004], ["Ga", 0.1638, 0.3323, 0.9996], ["Ga", 0.334, 0.6651, 0.9991], ["Ga", 0.3324, 0.167, 0.0], ["Ga", 0.4968, 0.4979, 0.0007], ["Ga", 0.6628, 0.8327, 0.9998], ["Ga", 0.5013, 0.9998, 0.9999], ["Ga", 0.6636, 0.3314, 0.9987], ["Ga", 0.835, 0.6677, 0.0004], ["Ga", 0.8335, 0.1684, 0.9998], ["N", 0.1662, 0.6647, 0.013], ["N", 0.3324, 0.9991, 0.0131], ["N", 0.1653, 0.1662, 0.0135], ["N", 0.331, 0.4987, 0.0138], ["N", 0.4961, 0.8319, 0.014], ["N", 0.4989, 0.3326, 0.0137], ["N", 0.6644, 0.6652, 0.0138], ["N", 0.8328, 0.0007, 0.0132], ["N", 0.6671, 0.167, 0.0134], ["N", 0.8318, 0.4972, 0.013], ["N", 0.0013, 0.8342, 0.0149], ["N", 0.9986, 0.3322, 0.014], ["Ga", 0.1669, 0.6664, 0.0554], ["Ga", 0.3333, 0.9999, 0.0554], ["Ga", 0.1666, 0.1668, 0.0555], ["Ga", 0.333, 0.5, 0.0557], ["Ga", 0.4993, 0.833, 0.0556], ["Ga", 0.5001, 0.3333, 0.0556], ["Ga", 0.6664, 0.6666, 0.0556], ["Ga", 0.8333, 0.0003, 0.0554], ["Ga", 0.6669, 0.1669, 0.0554], ["Ga", 0.8329, 0.4993, 0.0553], ["Ga", 0.0003, 0.8337, 0.0562], ["Ga", 0.9999, 0.3331, 0.0558], ["N", 0.0, 0.5, 0.0695], ["N", 0.1667, 0.8333, 0.0695], ["N", 0.0, 0.0, 0.0695], ["N", 0.1667, 0.3333, 0.0695], ["N", 0.3333, 0.6667, 0.0695], ["N", 0.3333, 0.1667, 0.0695], ["N", 0.5, 0.5, 0.0695], ["N", 0.6667, 0.8333, 0.0695], ["N", 0.5, 0.0, 0.0695], ["N", 0.6667, 0.3333, 0.0695], ["N", 0.8333, 0.6667, 0.0695], ["N", 0.8333, 0.1667, 0.0695], ["Ga", 0.0, 0.5, 0.1115], ["Ga", 0.1667, 0.8333, 0.1115], ["Ga", 0.0, 0.0, 0.1115], ["Ga", 0.1667, 0.3333, 0.1115], ["Ga", 0.3333, 0.6667, 0.1115], ["Ga", 0.3333, 0.1667, 0.1115], ["Ga", 0.5, 0.5, 0.1115], ["Ga", 0.6667, 0.8333, 0.1115], ["Ga", 0.5, 0.0, 0.1115], ["Ga", 0.6667, 0.3333, 0.1115], ["Ga", 0.8333, 0.6667, 0.1115], ["Ga", 0.8333, 0.1667, 0.1115], ["N", 0.1667, 0.6667, 0.1253], ["N", 0.3333, 1.0, 0.1253], ["N", 0.1667, 0.1667, 0.1253], ["N", 0.3333, 0.5, 0.1253], ["N", 0.5, 0.8333, 0.1253], ["N", 0.5, 0.3333, 0.1253], ["N", 0.6667, 0.6667, 0.1253], ["N", 0.8333, 1.0, 0.1253], ["N", 0.6667, 0.1667, 0.1253], ["N", 0.8333, 0.5, 0.1253], ["N", 0.0, 0.8333, 0.1253], ["N", 1.0, 0.3333, 0.1253], ["Ga", 0.1667, 0.6667, 0.1673], ["Ga", 0.3333, 1.0, 0.1673], ["Ga", 0.1667, 0.1667, 0.1673], ["Ga", 0.3333, 0.5, 0.1673], ["Ga", 0.5, 0.8333, 0.1673], ["Ga", 0.5, 0.3333, 0.1673], ["Ga", 0.6667, 0.6667, 0.1673], ["Ga", 0.8333, 1.0, 0.1673], ["Ga", 0.6667, 0.1667, 0.1673], ["Ga", 0.8333, 0.5, 0.1673], ["Ga", 0.0, 0.8333, 0.1673], ["Ga", 1.0, 0.3333, 0.1673], ["N", 0.0, 0.5, 0.1811], ["N", 0.1667, 0.8333, 0.1811], ["N", 0.0, 0.0, 0.1811], ["N", 0.1667, 0.3333, 0.1811], ["N", 0.3333, 0.6667, 0.1811], ["N", 0.3333, 0.1667, 0.1811], ["N", 0.5, 0.5, 0.1811], ["N", 0.6667, 0.8333, 0.1811], ["N", 0.5, 0.0, 0.1811], ["N", 0.6667, 0.3333, 0.1811], ["N", 0.8333, 0.6667, 0.1811], ["N", 0.8333, 0.1667, 0.1811], ["Ga", 0.0, 0.5, 0.2231], ["Ga", 0.1667, 0.8333, 0.2231], ["Ga", 0.0, 0.0, 0.2231], ["Ga", 0.1667, 0.3333, 0.2231], ["Ga", 0.3333, 0.6667, 0.2231], ["Ga", 0.3333, 0.1667, 0.2231], ["Ga", 0.5, 0.5, 0.2231], ["Ga", 0.6667, 0.8333, 0.2231], ["Ga", 0.5, 0.0, 0.2231], ["Ga", 0.6667, 0.3333, 0.2231], ["Ga", 0.8333, 0.6667, 0.2231], ["Ga", 0.8333, 0.1667, 0.2231], ["N", 0.1667, 0.6667, 0.2368], ["N", 0.3333, 1.0, 0.2368], ["N", 0.1667, 0.1667, 0.2368], ["N", 0.3333, 0.5, 0.2368], ["N", 0.5, 0.8333, 0.2368], ["N", 0.5, 0.3333, 0.2368], ["N", 0.6667, 0.6667, 0.2368], ["N", 0.8333, 1.0, 0.2368], ["N", 0.6667, 0.1667, 0.2368], ["N", 0.8333, 0.5, 0.2368], ["N", 0.0, 0.8333, 0.2368], ["N", 1.0, 0.3333, 0.2368], ["H", 0.3333, 1.0, 0.2587], ["H", 0.1667, 0.1667, 0.2587], ["H", 0.3333, 0.5, 0.2587], ["H", 0.5, 0.8333, 0.2587], ["H", 0.6667, 0.6667, 0.2587], ["H", 0.6667, 0.1667, 0.2587], ["H", 0.8333, 0.5, 0.2587], ["H", 0.0, 0.8333, 0.2587], ["H", 1.0, 0.3333, 0.2587], ["N", 0.1757, 0.8485, 0.6467], ["Ti", 0.5143, 0.9857, 0.7182], ["N", 0.155, 0.9887, 0.9114], ["O", 0.3305, 0.344, 0.9164], ["O", 0.0145, 0.1859, 0.8525], ["O", 0.1393, 0.7085, 0.7513], ["N", 0.0195, 0.402, 0.7463], ["O", 0.9973, 0.1458, 0.6929], ["O", 0.6842, 0.03, 0.6948], ["O", 0.3232, 0.6849, 0.6409], ["O", 0.9341, 0.9941, 0.8055], ["O", 0.4684, 0.9834, 0.7554], ["O", 0.8059, 0.3208, 0.6915], ["Sc", 0.3318, 0.9954, 0.9391], ["Ti", 0.6582, 0.4736, 0.7743], ["Ti", 0.8473, 0.5171, 0.8943], ["O", 0.5423, 0.3295, 0.7514], ["Ti", 0.4949, 0.6091, 0.7613], ["Sc", 0.8245, 0.677, 0.7209], ["O", 0.7491, 0.2141, 0.7494], ["O", 0.4873, 0.4941, 0.96], ["Ti", 0.3055, 0.4707, 0.9378], ["O", 0.5337, 0.6905, 0.9119], ["O", 0.0348, 0.6382, 0.812], ["Sc", 0.8355, 0.9913, 0.6676], ["Sc", 0.6698, 0.6653, 0.9426], ["Sc", 0.5082, 0.4929, 0.6787], ["O", 0.5046, 0.0046, 0.9601], ["O", 0.8678, 0.6846, 0.6428], ["N", 0.8542, 0.699, 0.9613], ["O", 0.5698, 0.6614, 0.8441], ["Sc", 0.7481, 0.8122, 0.8193], ["Sc", 0.1604, 0.3079, 0.7583], ["Ti", 0.8629, 0.37, 0.7711], ["O", 0.9911, 0.1506, 0.9136], ["Sc", 0.1716, 0.1894, 0.6653], ["O", 0.1542, 0.5586, 0.7], ["N", 0.1963, 0.0215, 0.6938], ["Ti", 0.4953, 0.852, 0.777], ["O", 0.5396, 0.497, 0.6397], ["Sc", 0.8269, 0.0002, 0.9379], ["O", 0.9461, 0.5095, 0.862], ["Sc", 0.1532, 0.6546, 0.664], ["O", 0.8384, 0.8326, 0.915], ["Sc", 0.4008, 0.5359, 0.8222], ["O", 0.2386, 0.8231, 0.8607], ["O", 0.659, 0.9934, 0.9162], ["Ti", 0.1212, 0.0778, 0.8134], ["Sc", 0.8392, 0.0836, 0.7843], ["O", 0.0155, 0.4878, 0.96], ["Ti", 0.0321, 0.5697, 0.7284], ["O", 0.3356, 0.4867, 0.7422], ["Sc", 0.038, 0.776, 0.7795], ["Ti", 0.0731, 0.3178, 0.8266], ["O", 0.182, 0.3315, 0.6414], ["Sc", 0.0259, 0.0098, 0.7244], ["O", 0.823, 0.8692, 0.8593], ["O", 0.9912, 0.6639, 0.913], ["O", 0.8813, 0.8543, 0.6933], ["O", 0.9606, 0.8329, 0.7465], ["Sc", 0.6686, 0.3301, 0.7208], ["O", 0.3233, 0.146, 0.6419], ["O", 0.6728, 0.5135, 0.9127], ["O", 0.3348, 0.6536, 0.9584], ["Ti", 0.6699, 0.1625, 0.6629], ["Sc", 0.4965, 0.8133, 0.6616], ["O", 0.1567, 0.0485, 0.8515], ["Sc", 0.5051, 0.3371, 0.9324], ["O", 0.8061, 0.1432, 0.6432], ["O", 0.8297, 0.6891, 0.8039], ["O", 0.9944, 0.5139, 0.6419], ["O", 0.9763, 0.6515, 0.6933], ["O", 0.344, 0.8316, 0.919], ["Sc", 0.2708, 0.9946, 0.8761], ["N", 0.5167, 0.7745, 0.7437], ["O", 0.4023, 0.6642, 0.793], ["Ti", 0.3309, 0.0128, 0.6637], ["O", 0.77, 0.5784, 0.8629], ["Sc", 0.8957, 0.2277, 0.7174], ["N", 0.5013, 0.0136, 0.6459], ["O", 0.2087, 0.4979, 0.839], ["N", 0.7479, 0.4118, 0.8016], ["O", 0.6839, 0.317, 0.6421], ["Ti", 0.9816, 0.819, 0.936], ["Sc", 0.1396, 0.6359, 0.8467], ["Ti", 0.5161, 0.8291, 0.9319], ["O", 0.0006, 0.9966, 0.9602], ["O", 0.683, 0.4944, 0.6951], ["N", 0.4946, 0.1339, 0.7009], ["O", 0.6727, 0.8489, 0.6425], ["Sc", 0.8252, 0.4968, 0.6643], ["O", 0.4826, 0.1554, 0.9124], ["Sc", 0.6816, 0.6904, 0.8792], ["O", 0.1598, 0.4868, 0.9158], ["Ti", 0.8496, 0.5579, 0.8266], ["O", 0.9231, 0.2817, 0.8017], ["N", 0.1862, 0.2775, 0.8025], ["Ti", 0.9965, 0.3481, 0.9348], ["Ti", 0.0042, 0.845, 0.6633], ["O", 0.8431, 0.3509, 0.9135], ["O", 0.6382, 0.3101, 0.9595], ["O", 0.5185, 0.5039, 0.7931], ["Sc", 0.6599, 0.1716, 0.933], ["O", 0.9542, 0.1233, 0.7484], ["N", 0.6604, 0.9153, 0.7959], ["Sc", 0.3466, 0.648, 0.7159], ["O", 0.6598, 0.6203, 0.7478], ["O", 0.1579, 0.8245, 0.9599], ["Sc", 0.992, 0.0281, 0.8777], ["O", 0.3492, 0.3067, 0.6928], ["Ti", 0.3364, 0.1676, 0.7156], ["Sc", 0.1624, 0.158, 0.935], ["O", 0.4748, 0.6508, 0.6868], ["N", 0.8388, 0.5078, 0.7469], ["O", 0.212, 0.1671, 0.7427], ["N", 0.6506, 0.8337, 0.9598], ["N", 0.0017, 0.9914, 0.6441], ["O", 0.8414, 0.1824, 0.9586], ["N", 0.16, 0.3352, 0.9586], ["Sc", 0.1707, 0.6679, 0.9348], ["O", 0.1658, 0.9681, 0.7943], ["O", 0.3282, 0.1639, 0.9599], ["O", 0.3806, 0.8386, 0.696]]}, "definitions": "The barrier for holes is the channel's valence edge less the insulator's, and that for electrons is the insulator's conduction edge less the channel's. By our own rule, the glass's valence edge passes over one filled level for every 20 anions, which in oxides usually puts it 0.2 to 0.7 eV under the highest, and with nitrogen can put it further. Its conduction edge passes over up to as many empty levels that are spread over fewer than ten atoms.", "run_times": ["r²SCAN and HSE06 on the channel's crystal (4 atoms): 11 s on 16 vCPUs (Intel Xeon).", "melt, quench and vibrations of the glass with PET-MAD, 6 runs (107 atoms): 1,372 to 1,463 s each on 4 vCPUs (Intel Xeon).", "r²SCAN relaxation of the glass in the DFT code, 6 runs (107 atoms): 263 to 483 s each on 16 vCPUs (AMD EPYC, Intel Xeon).", "levels of the glass in the DFT code, once with HSE06 and twice with dielectric-dependent PBE0, 6 runs (107 atoms): 441 to 778 s each on 16 vCPUs (Intel Xeon).", "melt and quench of the insulator on the channel with PET-MAD, 10 runs (291 atoms): 574 to 1,604 s each on 16 vCPUs (AMD EPYC, Intel Xeon).", "r²SCAN relaxation of the stack in the DFT code, 10 runs (381 atoms): 339 to 1,363 s each on 16 vCPUs (Intel Xeon)."]}